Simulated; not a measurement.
{"film": "amorphous In–Ga–Zn oxide (In:Ga:Zn = 1:3:2)", "defect": "one added F", "series": "Added F atoms in amorphous In–Ga–Zn oxide (In:Ga:Zn = 1:3:2), from site to site", "method": "Plane-wave PAW DFT in our DFT code, at the one k-point (¼, ¼, ¼) and at the film's own fixed lattice. r²SCAN found the structures, with the middle of a smooth cutoff at 330 eV in the searches and then at 540 eV. HSE06, DD-PBE0 and HISS are single points at those structures, at 510 eV. DD-PBE0 has 1/ε∞ = 0.294 of exact exchange, by the film's calculated ε∞, and HISS is a double range-separated hybrid. An even number of electrons was relaxed without spin, and then tested for a lower magnetic state in r²SCAN, but not in the hybrids. \"HSE06, relaxed\" is no single point, but has each structure converged again in HSE06. At each charge DFT relaxed starting structures about the site. Where a first round of those gave a form of the wanted sort, with an even number of electrons, a learned potential proposed more. The lowest form of that sort was taken, which needn't be the lowest in the cell. Where hops were searched, it then settled, step by step, into any lower minimum that it reaches with its charge kept, either over less than 0.2 eV or, if that minimum is no hop away, by a way no higher than its lowest hop. The film wasn't annealed about it. Only the ion F⁻ was searched, between the film's atoms or in the place of an O that it pushes out. The first starts lay within about 3.5 Å of the chosen O, and were followed wherever they relaxed to. A formation energy has the Fermi level at the same method's conduction edge, counts F from ½F₂ at rest, and has Kumagai and Oba's correction for a charge's images. The edges are from a 2×2×2 mesh through Γ. Electrons that spread over more than a quarter of the atoms are the band's, and give no value. Atoms' charges and spins, lengths and harmonic wavenumbers are r²SCAN's, the last with all but the defect's own atoms held. A free energy adds the ideal gases, those atoms' modes and an O₂'s spin states, less the chosen O's three modes for each O of the film that those atoms include or replace, and no other change in the film's vibrations or edges. To see whether the glass itself had relaxed, each of r²SCAN's forms was undone and relaxed, which can miss a gain. A form one hop away wasn't, and may include one. It's the end of a hop that was recorded, and others may end lower. In, Ga and Zn count as bonded to O, F or N within 2.65, 2.35 and 2.5 Å, and to Cl within 0.35 more. Two anions are bonded within 2.1 Å, or 2.3 with Cl. A metal's count of O leaves out an added O₂. Its bond to O is broken or made if it passes that length by 0.15 Å on both sides. Coordinates are in Å from the middle of the defect's anions, or from the O that has most of a lone hole, as are a form's distances to the chosen site and to other forms. The film's change leaves out any atom that is added or taken out, with its bonds.", "film's_making": "The film is modelled by 8 cubic, periodic and stoichiometric cells of 168 atoms, with no surface and no hydrogen of their own. A learned potential cooled each from a melt, at 10 K/ps from 1,900 to 700 K, at no pressure. r²SCAN relaxed the cells to zero pressure, though a cube keeps a shear stress of about 1 GPa, and aged them: it put a vacancy (neutral, and +2) or a proton at each O, or a hydride beside each metal atom, relaxed, undid that and relaxed again, and kept any form that was over 0.04 eV lower with no O–O or metal–metal bond. A wider search can still find lower ones. A sputtered or ALD film isn't made so, and its structure may differ.", "known_errors": "At 30 sites of ten such defects in three compositions, r²SCAN's search was repeated with up to twice the starts and other random shakes. Of their 55 forms, 51 kept their energy within 0.05 eV. The other four differed by 0.3 to 0.5 eV (20 to 35% of r²SCAN's mean gap), two each way, so a search can miss a lower form. In cells four times as large, relaxed again in r²SCAN at the lower cutoff and with no new search, 55 formation energies moved by 0.13 eV, and 39 levels by 0.12 (root mean squares; both about 9% of that gap). Those of charged added O, of two holes and of two trapped electrons moved by up to 0.5. At the same structures, 16 r²SCAN levels differed in VASP by 0.04 eV, and 47 formation energies by 0.08 (root mean squares; 3 and 6% of that gap).", "lab_check": "No energy or level of this defect in an amorphous film was compared with a measurement, so those and their trends with composition are unchecked. In crystals, the enthalpies of making ZnF₂ and GaF₃ from their metals' oxides and F₂, with O₂ given off, were compared with measured ones, at 298 K and with r²SCAN's harmonic modes. HSE06's were 2.5% off (0.05 eV for each F; a root mean square), within our bar of 0.2 eV, r²SCAN's and DD-PBE0's 3%, and HISS's 6%. HSE06's gap of amorphous InGaZnO₄ is 21% under measured ones, and DD-PBE0's and HISS's are 8 to 9% over.", "cell": {"atoms": "In12 Ga36 Zn24 O96", "side_Å": 12.84, "film's_density_g/cm³": 5.48}, "site": "cell 8, site 142, an O that was chosen at random, apart from its cell's others", "cell's_gap_eV": {"r²SCAN": 1.59, "HSE06": 2.72, "DD-PBE0": 3.86, "HISS": 3.68, "HSE06, relaxed": 2.79}, "calculated_static_permittivity_in_the_correction": 11.3, "charges": [{"charge": "−1", "starting_structures": "45", "it_is": "a fluoride ion", "its_anions": [{"atom": "F", "its_metals_(and_how_many_O_each_has)": "Zn at 2.07 Å (3 O), Zn at 2.11 Å (3 O), In at 2.16 Å (4 O)", "Bader_charge_e": -0.8}], "from_the_chosen_site_Å": 5.27, "film's_change": {"furthest_move": "O by 1.83 Å", "move_over_0.5_Å": "4 O and 1 Zn", "bonds_broken": "1 In–O and 2 Zn–O", "bonds_made": "1 In–O, 1 Ga–O and 3 Zn–O"}, "atoms_within_3.5_Å_xyz": "F 0.00 0.00 0.00; Zn 1.51 1.39 0.33; Zn -0.39 0.35 -2.04; In -1.67 -0.38 1.32; O -1.22 1.92 -1.55; O -0.12 -0.93 2.72; O 2.54 0.16 1.38; O -1.66 -2.36 0.62; Ga 1.60 -1.22 2.17; O 1.14 -0.61 -2.71; O 1.94 1.74 -1.58; O 1.56 -2.54 0.88; O -3.12 0.07 -0.31; O -1.86 1.43 2.20; O 0.83 2.94 1.20; O -1.38 -1.28 -2.93", "its_own_atoms'_wavenumbers_cm⁻¹": [373, 291, 208], "formation_energy_eV": {"r²SCAN": -3.38, "HSE06": -3.35, "DD-PBE0": -3.89, "HISS": -3.98, "HSE06, relaxed": -3.37}, "of_which_the_images'_correction_in_r²SCAN_eV": 0.1, "to_add_for_a_free_energy_eV": {"against": "1 bar of F₂", "100 °C": 0.33}}], "note_on_the_runs": "A run of rough relaxations has up to four, with the time of all and the steps of the longest.", "run_times": ["rough r²SCAN relaxations of a search, in our DFT code, 14 runs (168 to 169 atoms): 340 to 1,562 s each on 4 vCPUs (AMD EPYC, Intel Xeon).", "relaxations with a learned potential, and not DFT (169 atoms): 5 s on one shared H100.", "r²SCAN relaxation and single point, in our DFT code, 2 runs (168 to 169 atoms): 303 to 337 s each on 8 vCPUs (AMD EPYC, Intel Xeon).", "single points in HSE06, DD-PBE0, HISS, with the search for lower states, in our DFT code (169 atoms): 62 s on one H100.", "HSE06 relaxation and single point, in our DFT code (169 atoms): 25 s on one H100.", "r²SCAN force constants by finite differences, in our DFT code, 2 runs (168 to 169 atoms): 191 to 223 s each on 8 vCPUs (AMD EPYC).", "the molecule F₂ in each method, with its modes, in our DFT code (2 atoms): 341 s on 8 vCPUs (Intel Xeon).", "rough r²SCAN relaxations of a search, in our DFT code (168 atoms): 57 s on 8 vCPUs (Intel Xeon).", "single points in HSE06, DD-PBE0, HISS, with the search for lower states, in our DFT code (168 atoms): 42 s on one H200.", "HSE06 relaxation and single point, in our DFT code (168 atoms): 28 s on one H200.", "single points in r²SCAN, HSE06, DD-PBE0, HISS, with the search for lower states, in our DFT code (168 atoms): 141 s on one H200.", "single points in HSE06, with the search for lower states, in our DFT code (168 atoms): 35 s on one H200."]}